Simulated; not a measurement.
{"formula": "Sc3MgPt2", "space_group": "Pmc2_1", "property": "Bader charges", "method": {"name": "r²SCAN, with Bader's analysis of the density", "program": "our DFT code", "known_error": "In our tests on over 100 crystals, our DFT code's and VASP's mean charges of an element differed by 0.01 e in the median, and by about 0.3 e at most, in perchlorates, where our DFT code's match a calculation with all the electrons."}, "notes": ["Sites are numbered by element in the order of the structure's list, and are given only where an element's atoms differ by 0.05 e or more.", "A Bader charge is not an oxidation state: in a salt it's usually smaller, and in an alloy it also counts how the atoms share the space.", "Our own script averages the atoms' charges, and gives any maximum of the density on a bond between two like atoms of a non-metal or metalloid to those atoms.", "Electrons between the atoms, as in an electride, count as an atom's unless the density has a maximum there.", "The values leave out spin–orbit coupling."], "values": {"mean_charges_e": {"Sc": 1.52, "Mg": 1.46, "Pt": -3.01}, "charges_of_unlike_sites_e": {"Sc1": 1.55, "Sc2": 1.52, "Sc3": 1.5}, "mean_basin_volumes_Å3": {"Sc": 11.9, "Mg": 7.6, "Pt": 38.5}}, "structure": {"cell": {"a": 4.419, "b": 8.146, "c": 6.674}, "sites": [["Sc", "2a", 0, 0.0751, 0], ["Sc", "2a", 0, 0.3269, 0.3621], ["Sc", "2b", 0.5, 0.1824, 0.6706], ["Mg", "2b", 0.5, 0.4232, 0.0432], ["Pt", "2a", 0, 0.3492, 0.7657], ["Pt", "2b", 0.5, 0.1336, 0.2755]], "relaxed_in": "r²SCAN", "starting_structure": "a calculated one from the Alexandria database"}, "ground_state": {"method": "r²SCAN", "program": "our DFT code", "energy_above_hull_meV_per_atom": 17, "magnetic_order": "none"}, "run_times": {"this_property": ["Our DFT code, r²SCAN single point with Bader charges (12 atoms, 360 k-points): 63 s on 4 vCPUs (AMD EPYC)."]}}